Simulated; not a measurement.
{"formula": "SrIrCu2", "space_group": "R3m", "property": "Mössbauer parameters", "of": {"nucleus": "193Ir"}, "method": {"name": "r²SCAN", "program": "dft", "known_error": "These runs use's own PAW data, which differ from the ground state's."}, "notes": ["Spin–orbit coupling is left out, which can move the gradients at and beside Ir. In our tests it moved some heavy elements' by next to nothing, and Bi's in Bi₂Se₃ by over half."], "structure": {"cell": {"a": 4.268, "c": 15.598}, "sites": [["Sr", "3a", 0, 0, 0], ["Ir", "3a", 0, 0, 0.1876], ["Cu", "3a", 0, 0, 0.5095], ["Cu", "3a", 0, 0, 0.8173]], "relaxed_in": "r²SCAN", "starting_structure": "a calculated one from the Alexandria database"}, "values": {"sites": {"Ir": {"isomer_shift_mm_per_s": 1.07, "quadrupole_splitting_mm_per_s": 3.24, "Vzz_1e21_V_per_m2": 21.0, "asymmetry": 0, "Vzz_axis": "along c"}}}, "ground_state": {"method": "r²SCAN", "program": "dft", "energy_above_hull_meV_per_atom": 89, "magnetic_order": "none"}, "notes_on_the_results": {"notes": ["The parameters are for atoms at rest. Velocities are for the γ ray of 73 keV. The splitting has the sign of eQVzz, for the ground level's tabulated quadrupole moment Q of +751 mb (Stone, IAEA, INDC(NDS)-0833, 2021).", "By Löwdin's projections in the DFT code, Ir's d orbitals hold 8.37 electrons, and dxy + dx²−y² − (dxz + dyz)/2 − dz² is −0.24, with z along the axis of Vzz. These counts move charge from anions to cations, so they compare only between sites with like neighbours, and to about 0.03 electron. A positive imbalance makes Vzz more positive, but uneven p orbitals, which aren't counted, often outweigh it.", "The isomer shift is against Ir metal, from the density at the nucleus by a straight line that is fitted to the measured shifts of 7 sites. So few sites make the known error itself unsure, and five of them are complex ions, which we calculated in salts of our own choice.", "The remaining notes are on the crystal's structure and ground state.", "Spin–orbit coupling takes the ground state's density of states at the Fermi level from 0.43 to 0.53 per eV per atom."]}, "run_times": {"this_property": ["r²SCAN single point with electric field gradients (4 atoms, 16,000 k-points): 4.5 min on 4 vCPUs (Intel Xeon).", "r²SCAN single point with electric field gradients on a coarser k-mesh as a check (4 atoms, 5,400 k-points): 2.0 min on 4 vCPUs (Intel Xeon).", "r²SCAN single point (4 atoms, 2,560 k-points): 44 s on 4 vCPUs (Intel Xeon).", "Together these used 29 vCPU-minutes."]}}